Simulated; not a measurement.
{"material": "amorphous SiO₂/largely crystalline HfO₂ with an oxide layer of 50% Ce and 50% Dy", "family": "dipole layers between amorphous silica and largely crystalline hafnia", "design": {"dopant": "Ce", "codopant": "Dy", "share": 50}, "added_cations_1e14_per_cm2": {"Ce": 3.63, "Dy": 3.63}, "method": "Learned potentials made this structure. NEP89 quenched the two films, and PET-MAD relaxed them, and then, with every mass set to 25 u, melted the middle of the stack at 5000 K, held it at 3200 K for 4.5 ps, cooled it to 1400 K in 9 ps and then to 100 K, and relaxed it. r²SCAN in our DFT code at 500 eV (PAW, Γ point, dipole correction) then relaxed it for up to 12 steps, towards 0.12 eV/Å. Atoms tagged 0 stayed where the potentials put them, and those tagged 2 moved as one body. The undoped stacks' and crystalline oxides' values were calculated beforehand in our DFT code, with the same PAW files. A threshold shift is the vacuum step of a blank, which is the same stack with a layer of HfO₂, less this stack's. The learned potential is poor for open 4f shells, so it melted Y in place of Dy, and only the DFT relaxation tells the two apart. There Dy is trivalent, with its 4f electrons held in the core, so their levels are left out of the gap.", "check_against_measurements": "This method missed its check: for six elements, differences between mean shifts were 0.32 V off, where 0.25 was allowed and predicting no change gives 0.44. That supports a large change's direction, and not its size. The other quantities are unchecked. No measured shift was compared for Ce. Measured with Dy alone, in other stacks: about −0.25 V from a 1 nm cap, of which an unknown share reached the interface (Van Elshocht et al., Journal of Vacuum Science and Technology B 27, 209, 2009).", "limits": "There is no silicon channel, gate metal or fixed charge, and the layer was put at the interface by hand. The potentials have no explicit long-range electrostatics. PET-MAD's energies favour large dipoles more than r²SCAN's do, so it probably exaggerates differences between layers. The slab's free faces can set its gap. The melt's height is fixed by an assumed volume for each oxide, which the added thickness mostly repeats.", "note": "This is one small glass. Its step scatters from glass to glass by 0.6 to 1.2 V, depending on the layer, so only the mean of many is a prediction. A state's shares are as our DFT code divides it among the atoms, and another division would give other shares.", "caution": "Some of these results are doubtful; see the notes after them.", "zero_of_the_shifts": "The blank only adds HfO₂ to HfO₂, which should shift nothing, yet its vacuum step lies 0.26 ± 0.05 V from that of the stack with no layer, for an unknown cause. So the zero of these shifts is unsure by about that much, and those from the blank were mostly more negative than the measured ones.", "threshold_shift_of_all_cells_V": {"mean": -0.493, "standard_error": 0.064, "cells": 121, "mean_from_the_stack_with_no_layer": -0.224}, "r2SCAN": {"vacuum_step_hafnia_less_silica_eV": -0.299, "slab_gap_eV": 1.183, "highest_filled_state_shares": {"Si": 0.0, "O": 0.91, "Hf": 0.04, "Ce": 0.05, "Dy": 0.0}, "lowest_empty_state_shares": {"Si": 0.0, "O": 0.05, "Hf": 0.0, "Ce": 0.95, "Dy": 0.0}, "threshold_shift_V": -0.948, "largest_force_left_eV_per_angstrom": 0.074, "dopants": {"Ce": {"effective_coordination_number": 6.11, "oxygen_bond_angstrom": 2.306, "share_of_its_oxygens_on_Si": 0.17, "share_of_its_oxygens_on_Hf": 0.88}, "Dy": {"effective_coordination_number": 5.38, "oxygen_bond_angstrom": 2.28, "share_of_its_oxygens_on_Si": 0.41, "share_of_its_oxygens_on_Hf": 0.59}}, "Si_O_Si_bridges": 43, "oxygens_on_one_Si": 10, "O_O_bonds": 0}, "structure_from_the_learned_potentials": {"cell_angstrom": [10.5, 10.5, 29.0], "elements": "Si O O O O O O Si O Si O O Si O Si Si O O O O O O O Si O Si Si Si O Si O O Si O Si O O O Si Si O O O O O O Si Si O O O O O O Si Si O O O O O Si Si O O O O Si O Si O Si Hf O O Hf O O Hf Hf Hf O O Hf O O Hf O O O O O O Hf Hf O O Hf O O O O O O O O Hf O O Hf O O Hf Hf O O Hf O O O O O O Hf O Hf O O O Hf O O O Hf Hf Hf Hf O O O O O Hf Hf O O O O Ce Dy O O O Dy O Dy Ce O Ce O O Ce O Dy O O", "tags": "1110101010101110100110010101011000111110100101100001110011010011010000012111122211122211212122121112111211122212212212112221211112122121212122221111111111111111111111", "positions_angstrom": [[8.506, 4.264, 14.227], [5.143, 0.028, 12.207], [2.977, 9.352, 11.398], [4.388, 4.452, 6.041], [5.842, 9.74, 15.113], [7.135, 4.186, 5.974], [3.88, 2.43, 12.514], [8.097, 5.47, 6.35], [7.893, 0.586, 16.095], [2.338, 1.19, 5.785], [6.273, 1.094, 9.819], [5.652, 2.505, 7.418], [5.466, 7.581, 9.614], [6.736, 6.597, 9.918], [8.804, 4.572, 11.425], [0.326, 8.301, 8.41], [9.908, 0.651, 10.684], [5.387, 7.601, 8.019], [7.51, 8.94, 6.952], [7.608, 10.351, 11.751], [4.011, 8.003, 16.243], [2.685, 3.723, 7.753], [7.8, 0.941, 7.543], [0.189, 2.099, 10.699], [9.202, 10.196, 5.397], [6.179, 10.396, 10.94], [0.176, 9.542, 5.728], [5.068, 8.346, 15.012], [9.549, 5.746, 5.649], [2.831, 2.807, 11.36], [9.614, 5.99, 11.279], [5.148, 8.707, 5.757], [6.307, 1.23, 8.19], [0.181, 9.492, 7.342], [2.567, 8.108, 10.466], [8.596, 2.646, 14.15], [9.792, 8.015, 9.596], [3.951, 7.261, 10.188], [7.286, 5.302, 9.066], [5.132, 10.328, 6.013], [7.913, 4.689, 12.759], [1.743, 5.409, 5.813], [5.978, 4.854, 8.255], [4.123, 8.416, 13.614], [0.517, 6.892, 7.62], [3.235, 2.224, 9.822], [9.277, 10.262, 11.898], [0.481, 6.482, 6.046], [0.49, 7.967, 5.26], [2.345, 2.781, 5.328], [3.814, 0.568, 5.468], [5.899, 9.011, 10.202], [1.789, 8.594, 9.137], [9.787, 3.284, 11.369], [2.765, 4.144, 6.183], [6.256, 7.944, 6.688], [7.803, 4.294, 10.189], [1.387, 7.249, 11.293], [8.501, 5.274, 7.925], [2.479, 4.368, 11.446], [6.557, 0.323, 5.35], [7.849, 10.387, 6.281], [3.732, 9.806, 12.772], [9.721, 8.686, 11.991], [1.267, 0.123, 5.156], [0.766, 2.455, 9.227], [5.297, 0.058, 7.639], [2.272, 2.344, 8.499], [1.971, 1.234, 7.369], [5.749, 4.013, 6.864], [7.004, 6.656, 6.07], [10.233, 7.454, 11.074], [10.249, 2.16, 23.409], [4.486, 1.748, 18.687], [4.863, 4.012, 19.864], [0.907, 5.575, 19.65], [9.831, 10.429, 20.02], [3.851, 3.909, 23.836], [2.408, 7.408, 22.314], [4.999, 5.657, 23.402], [3.388, 3.842, 18.434], [5.033, 7.488, 19.917], [1.877, 5.273, 17.831], [10.247, 5.659, 23.417], [6.249, 5.658, 21.817], [6.291, 0.407, 23.783], [2.884, 0.534, 18.306], [2.218, 4.112, 20.215], [9.099, 7.41, 23.844], [1.891, 3.633, 14.554], [9.102, 0.416, 23.844], [2.17, 0.197, 20.217], [9.1, 3.908, 23.839], [4.998, 9.155, 23.407], [0.74, 9.109, 19.551], [0.998, 9.153, 21.832], [9.027, 1.774, 18.365], [0.681, 5.169, 16.035], [2.032, 2.393, 18.267], [1.042, 3.911, 23.782], [7.516, 7.385, 20.137], [10.168, 7.253, 19.762], [4.723, 9.582, 18.497], [3.526, 9.156, 22.02], [7.399, 3.987, 20.131], [7.184, 5.86, 18.005], [3.702, 7.689, 18.425], [8.778, 2.161, 22.02], [1.042, 0.409, 23.782], [7.664, 7.41, 22.31], [1.565, 6.682, 15.001], [3.851, 7.407, 23.834], [10.25, 9.159, 23.419], [6.033, 5.691, 19.691], [8.777, 9.162, 22.033], [3.523, 5.658, 22.019], [9.312, 10.5, 17.361], [1.005, 2.158, 21.826], [7.643, 9.119, 18.116], [6.912, 0.512, 20.123], [0.997, 5.662, 21.83], [3.53, 2.156, 22.025], [6.292, 3.914, 23.782], [6.148, 2.393, 19.707], [3.851, 0.406, 23.838], [6.342, 9.138, 19.681], [0.237, 0.086, 15.664], [3.316, 0.45, 16.336], [9.747, 5.896, 17.238], [7.665, 0.411, 22.316], [2.266, 7.358, 19.975], [8.776, 5.661, 22.029], [6.291, 7.404, 23.778], [8.722, 7.33, 18.358], [7.662, 3.911, 22.31], [3.858, 2.855, 14.484], [4.998, 2.158, 23.414], [10.063, 4.106, 19.4], [6.252, 2.164, 21.832], [10.099, 8.637, 17.628], [1.041, 7.41, 23.792], [6.252, 9.154, 21.825], [2.413, 3.907, 22.309], [2.414, 0.407, 22.311], [10.275, 3.308, 16.389], [6.048, 7.071, 14.955], [5.613, 1.968, 14.85], [1.434, 1.954, 11.739], [0.264, 1.915, 19.671], [5.666, 0.866, 16.746], [9.503, 0.431, 13.312], [4.318, 4.773, 14.132], [4.117, 3.608, 16.506], [2.404, 5.516, 13.273], [6.662, 2.735, 17.765], [7.3, 0.796, 14.054], [5.54, 5.317, 16.001], [0.769, 0.348, 18.126], [1.922, 9.301, 15.624], [4.514, 5.796, 18.081], [7.552, 4.603, 15.49], [8.57, 3.83, 17.701], [2.209, 8.962, 17.933], [0.174, 2.046, 14.528], [9.985, 4.917, 14.315], [2.734, 0.072, 13.768]]}, "structure_after_r2SCAN": {"cell_angstrom": [10.5, 10.5, 29.0], "elements": "Si O O O O O O Si O Si O O Si O Si Si O O O O O O O Si O Si Si Si O Si O O Si O Si O O O Si Si O O O O O O Si Si O O O O O O Si Si O O O O O Si Si O O O O Si O Si O Si Hf O O Hf O O Hf Hf Hf O O Hf O O Hf O O O O O O Hf Hf O O Hf O O O O O O O O Hf O O Hf O O Hf Hf O O Hf O O O O O O Hf O Hf O O O Hf O O O Hf Hf Hf Hf O O O O O Hf Hf O O O O Ce Dy O O O Dy O Dy Ce O Ce O O Ce O Dy O O", "tags": "1110101010101110100110010101011000111110100101100001110011010011010000012111122211122211212122121112111211122212212212112221211112122121212122221111111111111111111111", "positions_angstrom": [[9.046, 4.231, 14.118], [5.215, 0.025, 12.127], [3.001, 9.322, 11.444], [4.388, 4.452, 6.041], [6.365, 9.715, 14.897], [7.135, 4.186, 5.974], [4.057, 2.426, 12.351], [8.097, 5.47, 6.35], [8.357, 0.55, 16.048], [2.338, 1.19, 5.785], [6.337, 1.103, 9.813], [5.652, 2.505, 7.418], [5.521, 7.603, 9.614], [6.762, 6.587, 9.911], [8.885, 4.461, 11.323], [0.326, 8.301, 8.41], [10.118, 0.479, 10.53], [5.387, 7.601, 8.019], [7.51, 8.94, 6.952], [7.777, 10.355, 11.686], [4.865, 7.69, 16.154], [2.685, 3.723, 7.753], [7.8, 0.941, 7.543], [0.263, 1.992, 10.649], [9.202, 10.196, 5.397], [6.3, 10.398, 10.932], [0.176, 9.542, 5.728], [5.557, 8.345, 14.793], [9.549, 5.746, 5.649], [2.94, 2.817, 11.28], [9.72, 5.846, 11.081], [5.148, 8.707, 5.757], [6.307, 1.23, 8.19], [0.181, 9.492, 7.342], [2.6, 8.128, 10.447], [9.241, 2.621, 14.042], [9.796, 7.986, 9.578], [4.006, 7.296, 10.204], [7.289, 5.286, 9.07], [5.132, 10.328, 6.013], [8.202, 4.604, 12.761], [1.743, 5.409, 5.813], [5.978, 4.854, 8.255], [4.306, 8.546, 13.668], [0.517, 6.892, 7.62], [3.275, 2.169, 9.767], [9.449, 10.132, 11.761], [0.481, 6.482, 6.046], [0.49, 7.967, 5.26], [2.345, 2.781, 5.328], [3.814, 0.568, 5.468], [6.032, 9.02, 10.165], [1.804, 8.613, 9.125], [9.749, 3.104, 11.218], [2.765, 4.144, 6.183], [6.256, 7.944, 6.688], [7.76, 4.25, 10.187], [1.448, 7.2, 11.221], [8.501, 5.274, 7.925], [2.63, 4.38, 11.326], [6.557, 0.323, 5.35], [7.849, 10.387, 6.281], [3.822, 9.871, 12.76], [9.75, 8.533, 11.954], [1.267, 0.123, 5.156], [0.794, 2.458, 9.204], [5.297, 0.058, 7.639], [2.272, 2.344, 8.499], [1.971, 1.234, 7.369], [5.749, 4.013, 6.864], [7.004, 6.656, 6.07], [10.293, 7.334, 11.01], [10.914, 2.024, 23.148], [5.109, 1.641, 18.421], [5.513, 3.864, 19.653], [1.558, 5.451, 19.397], [10.356, 10.171, 19.5], [4.517, 3.773, 23.575], [3.074, 7.272, 22.053], [5.665, 5.521, 23.141], [4.055, 3.712, 18.205], [5.72, 7.344, 19.713], [2.537, 5.147, 17.591], [10.913, 5.523, 23.157], [6.914, 5.522, 21.556], [6.956, 0.271, 23.523], [3.554, 0.344, 18.092], [2.855, 3.944, 19.941], [9.765, 7.274, 23.584], [2.434, 3.736, 14.375], [9.768, 0.28, 23.583], [2.757, 0.083, 19.966], [9.766, 3.772, 23.579], [5.663, 9.019, 23.147], [1.39, 8.967, 19.342], [1.664, 9.017, 21.572], [9.737, 1.725, 18.146], [1.296, 5.048, 15.812], [2.699, 2.23, 17.977], [1.708, 3.775, 23.522], [8.2, 7.249, 19.888], [10.848, 7.145, 19.484], [5.326, 9.46, 18.341], [4.192, 9.02, 21.759], [8.059, 3.851, 19.853], [7.798, 5.806, 17.739], [4.371, 7.517, 18.258], [9.444, 2.025, 21.76], [1.708, 0.273, 23.522], [8.33, 7.274, 22.05], [2.102, 6.682, 14.863], [4.516, 7.271, 23.574], [10.915, 9.023, 23.159], [6.7, 5.544, 19.457], [9.443, 9.026, 21.772], [4.188, 5.522, 21.758], [9.827, 10.371, 17.269], [1.671, 2.022, 21.566], [8.266, 8.939, 17.852], [7.57, 0.376, 19.844], [1.662, 5.526, 21.57], [4.195, 2.021, 21.765], [6.957, 3.778, 23.522], [6.792, 2.258, 19.467], [4.517, 0.27, 23.578], [6.996, 9.002, 19.438], [0.557, 0.069, 15.477], [3.883, 0.137, 16.135], [10.402, 5.726, 17.105], [8.331, 0.275, 22.055], [2.946, 7.172, 19.791], [9.442, 5.525, 21.769], [6.956, 7.268, 23.518], [9.38, 7.202, 18.095], [8.328, 3.775, 22.05], [4.419, 3.013, 14.25], [5.663, 2.022, 23.154], [10.732, 3.965, 19.201], [6.917, 2.028, 21.571], [10.727, 8.473, 17.186], [1.707, 7.274, 23.531], [6.917, 9.018, 21.565], [3.079, 3.771, 22.049], [3.08, 0.271, 22.051], [10.903, 3.216, 16.114], [6.516, 7.091, 14.41], [6.107, 1.974, 14.57], [1.511, 2.0, 11.72], [0.997, 1.881, 19.364], [6.166, 0.876, 16.486], [9.883, 0.344, 13.101], [4.842, 4.884, 13.847], [4.742, 3.608, 16.24], [2.885, 5.618, 13.086], [7.284, 2.613, 17.542], [7.879, 0.814, 14.002], [6.111, 5.487, 15.759], [1.467, 0.121, 17.767], [2.142, 9.213, 15.663], [5.16, 5.635, 17.909], [8.076, 4.54, 15.386], [9.167, 3.711, 17.445], [2.84, 8.726, 17.772], [0.819, 1.873, 14.235], [10.446, 5.026, 14.159], [2.786, 0.174, 13.687]]}, "notes_on_the_results": {"known_limit": "Where our DFT code holds a lanthanide's 4f shell in the core, it uses pslibrary's PAW files with an added f projector. That projector was set by agreement with VASP, so a repeat in VASP isn't wholly independent. "}, "run_times": ["melt and quench of 2 cells with the learned potential PET-MAD, 64 runs (166 atoms): 2,069 to 6,482 s each on 4 vCPUs (AMD EPYC, Intel Xeon).", "r²SCAN relaxation in our DFT code, 128 runs (166 atoms): 449 to 12,205 s each on 16 vCPUs (AMD EPYC, Intel Xeon).", "HSE06 single point in our DFT code, 3 runs (166 atoms): 586 to 864 s each on 16 vCPUs (AMD EPYC, Intel Xeon)."]}